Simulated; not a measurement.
{"formula": "MnZr5N6", "space_group": "C2/m", "property": "band gap", "method": {"name": "HSE06, without phonons or spin–orbit coupling", "program": "dft", "known_error": "In our tests HSE06 left no gap in two magnets that are measured to have one of about 1 eV or more."}, "notes": ["The calculation keeps the crystal's symmetry, so it could miss a gap that needs orbitals or charges to order, or atoms to pair.", "The remaining notes are on the crystal's structure and ground state.", "r²SCAN can give a metal moments that are too large, or that the real one lacks, and can choose the wrong order."], "structure": {"cell": {"a": 5.591, "b": 9.693, "c": 5.587, "beta": 109.53}, "sites": [["Mn", "2a", 0, 0, 0], ["Zr", "2d", 0, 0.5, 0.5], ["Zr", "4g", 0, 0.3342, 0], ["Zr", "4h", 0, 0.1617, 0.5], ["N", "4i", 0.2513, 0, 0.7523], ["N", "8j", 0.2477, 0.332, 0.746]], "relaxed_in": "r²SCAN", "starting_structure": "a calculated one from the Alexandria database"}, "values": {"band_gap_eV": 0.0}, "ground_state": {"method": "r²SCAN", "program": "dft", "energy_above_hull_meV_per_atom": 18, "band_gap_eV": 0.0, "magnetic_order": "antiferromagnetic"}, "run_times": {"this_property": ["HSE06 single point with band energies, 2 runs (48 atoms, 3×3×3 k-mesh, bands at 9 k-points, spin-polarised): 2.7 to 3.0 min each on 32 vCPUs (AMD EPYC).", "PBEsol+U single point, 2 runs (48 atoms, 4 k-points, spin-polarised): 18 to 21 s each on 4 vCPUs (AMD EPYC).", "PBEsol+U search for the lowest filling of the orbitals (48 atoms, 4 k-points, spin-polarised, light settings): 39 s on 4 vCPUs (AMD EPYC).", "Together these used 3.2 vCPU-hours."]}}